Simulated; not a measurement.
{"formula": "BaSmAuTe3", "space_group": "Cmcm", "property": "band gap", "method": {"name": "HSE06, without phonons or spin–orbit coupling, but for the values that name the coupling", "program": "our DFT code", "known_error": "In our tests on six semiconductors with 4f electrons in the core, HSE06's gap was narrower than the measured one, mostly an edge of absorption, by 0.35 eV on average and by up to 0.6."}, "notes": ["Real 4f levels can lie within the gap, and absorb light below it.", "Coordinates of k are in the reciprocal axes of the conventional cell.", "The remaining notes are on the crystal's structure and ground state.", "Sm is calculated as trivalent, with its 4f electrons held in the core, so their moment and levels are left out. Its PAW file is pslibrary's, regenerated with an added f projector that was set by agreement with VASP.", "Sm's empty 4f level may really lie below the conduction band, and narrow the gap.", "The ground state's values with spin–orbit coupling are our DFT code's without it, plus the changes that VASP finds in r²SCAN, since our DFT code can't add it with our PAW files that hold 4f electrons in the core."], "caution": "The crystal's structure or ground state is in some doubt; see the notes after the results.", "structure": {"cell": {"a": 4.482, "b": 14.992, "c": 11.5}, "sites": [["Ba", "4c", 0, 0.2437, 0.25], ["Sm", "4a", 0, 0, 0], ["Au", "4c", 0, 0.5342, 0.25], ["Te", "4c", 0, 0.9202, 0.25], ["Te", "8f", 0, 0.358, 0.5546]], "relaxed_in": "r²SCAN+rVV10", "starting_structure": "a calculated one from the Alexandria database"}, "values": {"band_gap_eV": 1.12, "gap_type": "indirect", "valence_top_at": "Γ", "conduction_bottom_at": "zone-boundary point k = (0, 1, 0)", "least_direct_gap_eV": 1.42, "least_direct_gap_at": "Γ", "band_gap_with_spin_orbit_eV": 0.93, "least_direct_gap_with_spin_orbit_eV": 1.23}, "ground_state": {"method": "r²SCAN+rVV10", "program": "our DFT code", "energy_above_hull_meV_per_atom": 0, "band_gap_eV": 0.8, "band_gap_with_spin_orbit_eV": 0.61, "magnetic_order_without_4f_moments": "none"}, "notes_on_the_results": {"notes": ["The gap with spin–orbit coupling is HSE06's, less the 0.19 eV that the coupling takes from the gap in VASP's r²SCAN on this structure. That is only an estimate, and may be too wide, since VASP's band edges weren't searched for. The least direct gap with it is estimated in the same way. The coupling can't be added in our DFT code, since our PAW files with 4f electrons in the core are only scalar-relativistic.", "The remaining notes are on the crystal's structure and ground state.", "The ground state's band edges weren't searched for again with spin–orbit coupling, so its gap with that may be too wide."]}, "run_times": {"this_property": ["Our DFT code, HSE06 single point with band energies (12 atoms, 48 k-points, bands at 1 k-point): 1.8 min on 32 vCPUs (Intel Xeon)."]}}